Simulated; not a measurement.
{"reaction": "TeH(NEtMe) → TeH(NHMe) + C2H4", "what": "Loss of an alkene from NEtMe in (ethylmethylamido)hydridotellurium, in the gas", "ligands": {"NEtMe": "ethylmethylamido", "NHMe": "methylamido"}, "about": "Each species is calculated as one uncharged molecule in vacuum, in its lowest form found, whatever its form in a real solid, liquid or vapour. Molecules are chosen to fill series, and some have never been made.", "series": ["Loss of an alkene from NEtMe in MH(NEtMe), in the gas", "Loss of an alkene from X in TeHX, in the gas"], "method": {"program": "The DFT code, in Gaussian basis sets, with all electrons and scalar relativity (X2C).", "structures": "Shapes, conformers and spins were searched with the learned potential OrbMol-v2. The lowest few of each spin were then relaxed in PBE0-D3(BJ), which also gave the harmonic vibrations. That used x2c-TZVPPall on C and H, and the energies' basis on other atoms.", "energies": "Single points on those structures, each with a search for lower electronic states, in x2c-TZVPPall (quadruple zeta from K on) with added diffuse functions, and with no counterpoise correction. Open shells are unrestricted, and so is a singlet where that lowers it. Each species has the spin that is lowest in ωB97M-V, which is the main method. ωB97M(2) is a double hybrid.", "CCSD(T)": "On restricted Hartree–Fock orbitals, in x2c-TZVPPall, plus MP2's change on going to x2c-QZVPPall with added diffuse functions. Hf to Hg instead have cc-pwCVTZ-PP and cc-pwCVQZ-PP, with core potentials. The valence is correlated, with any shells just under it, and the rest is frozen. It isn't extrapolated to a complete basis.", "thermal_terms": "An ideal gas at 1 bar, of rigid rotors with PBE0-D3(BJ)'s unscaled harmonic vibrations. The entropy of modes under about 100 cm⁻¹ is damped by Grimme's formula. Only one conformer counts, so entropies and free energies of floppy molecules are rough. All the methods share these terms, and the spin–orbit shift.", "charges_and_bond_orders": "Intrinsic charges and spin populations come from the DFT code's own form of intrinsic atomic orbitals, and bond orders are Wiberg–Mayer indices in similar orbitals.", "spin_orbit_coupling": "Its shift is that of self-consistent two-component PBE0, in a triple-zeta basis with spin–orbit core potentials on heavy atoms. A light degenerate radical has its first-order lowering instead, and a free F, Cl or Br atom has its hydride's shift plus that lowering (an atom's from the DFT code's built-in PBE atom)."}, "check_against_measurements": "This kind of step is unchecked, as the check had no such case. On 16 measured enthalpies of reductive elimination (of H2, CH4, SiH4 or a halogen, mostly from groups 13 and 14), ωB97M-V is off by a mean of 11 kJ/mol (3.7%), and passes the marks that were set beforehand.", "check_of_the_search": "Of 139 random reactions that were searched again, with 2.5 times the effort and other random starts, 0 of 263 species and 2 of 32 saddles came out over 4 kJ/mol lower. The largest fall in a barrier was 41 kJ/mol (13%). The reaction enthalpies moved by a mean of 0.1 kJ/mol (0.04%). That leaves out 1 whose repeat hadn't ended.", "products_less_reactants": {"enthalpy_at_298_K_kJ_per_mol": {"ωB97M-V": 80.8, "PBE0-D3(BJ)": 94.5, "r²SCAN-D4": 85.8, "ωB97M(2)": 84.9, "CCSD(T)": 80.1}, "agreement": "The 5 values agree on its sign. They span 14 kJ/mol, or 18% of ωB97M-V's.", "its_parts_kJ_per_mol": {"ωB97M-V electronic energy": 90.0, "spin–orbit shift": 0.1, "PBE0-D3(BJ) zero-point energy": -12.9, "heating to 298 K": 3.6}, "PBE0-D3(BJ)_entropy_at_298_K_J_per_mol_K": 162, "ωB97M-V_Gibbs_energy_at_1_bar_kJ_per_mol": {"298 K": 32, "500 K": -1, "700 K": -34}, "D3(BJ)_dispersion's_part_of_PBE0's_value_kJ_per_mol": 11.7}, "barrier": {"path": "One step, in the reactant's spin, in which a hydrogen moves from the alkyl group's second carbon to the ligand's donor atom, whose bond to that group breaks. No other mechanism was searched, and one may be faster.", "search": "It's the lowest found in 24 tries with the learned potential OrbMol-v2, refined in PBE0-D3(BJ). Only the potential's own saddle, which lies close by, was followed downhill to both sides.", "check_against_measurements": "This kind of step is unchecked, as the check had no such case. A check on 9 measured activation energies (of β-hydride elimination from alkyls of B, Al and Ga, and of the decay of SiH4, Si2H6 and GeH4) missed its marks, as only 5 gave a saddle in PBE0. With ωB97M-V added for such saddles, 9 of the same cases give one, and ωB97M-V is off by a mean of 10 kJ/mol (6.3%), and most on Si2H6, whose saddle lies under its products. Its changes between like molecules are 83% off, and too few are clear for a verdict.", "from_the_separate_reactants_to_the_saddle_without_tunnelling": {"enthalpy_at_298_K_kJ_per_mol": {"ωB97M-V": 275.9, "PBE0-D3(BJ)": 251.3, "r²SCAN-D4": 232.8, "ωB97M(2)": 271.3, "CCSD(T)": 261.0}, "agreement": "The 5 values agree on its sign. They span 43 kJ/mol, or 16% of ωB97M-V's.", "its_parts_kJ_per_mol": {"ωB97M-V electronic energy": 292.6, "spin–orbit shift": -0.8, "PBE0-D3(BJ) zero-point energy": -16.3, "heating to 298 K": 0.4}, "PBE0-D3(BJ)_entropy_at_298_K_J_per_mol_K": 3, "ωB97M-V_Gibbs_energy_at_1_bar_kJ_per_mol": {"298 K": 275, "500 K": 275, "700 K": 274}, "D3(BJ)_dispersion's_part_of_PBE0's_value_kJ_per_mol": -0.8}, "saddle_in_PBE0-D3(BJ)": {"imaginary_wavenumber_cm⁻¹": 1355, "breaking": [{"bond": "C–H", "length_Å": 1.65, "order": 0.29}, {"bond": "N–C", "length_Å": 1.542, "order": 0.88}], "forming": [{"bond": "N–H", "length_Å": 1.169, "order": 0.56}], "moving_hydrogen's_intrinsic_charge_e": 0.28, "centre's_intrinsic_charge_e": 0.15, "atoms_Å": "Te 0.000 0.000 0.000; H 0.125 -1.579 -0.498; C -2.019 1.645 -3.367; C -1.820 0.390 -2.617; N -0.438 0.736 -2.028; C 0.641 0.303 -2.948; H -2.811 2.303 -3.025; H -1.883 1.626 -4.442; H -0.708 1.817 -2.379; H -1.732 -0.534 -3.191; H -2.489 0.231 -1.772; H 0.680 -0.784 -3.007; H 0.429 0.715 -3.936; H 1.597 0.680 -2.592"}}, "rates": {"method": "Transition-state theory for this one path, with no tunnelling or recrossing. It's capped where the step or its reverse would outrun the collisions of hard spheres 5 Å across. It's the forward rate alone, in the high-pressure limit, so a small molecule at a reactor's pressure can be far slower, and a surface far faster. The rates aren't checked against measurements, and an error of 10 kJ/mol changes one 8-fold at 300 °C. The methods share their entropies, whose error can be tenfold too, and isn't in the spread.", "200 °C": {"log10_of_the_rate_per_s": {"ωB97M-V": -17.3, "PBE0-D3(BJ)": -14.6, "r²SCAN-D4": -12.6, "ωB97M(2)": -16.8, "CCSD(T)": -15.7}, "spread_across_methods_in_powers_of_ten": 4.8, "in_ωB97M-V": {"set_by": "the saddle", "ΔH_kJ_per_mol": 276, "log10_of_the_prefactor_of_exp(−ΔH/RT)_per_s": 13.2}}, "300 °C": {"log10_of_the_rate_per_s": {"ωB97M-V": -11.9, "PBE0-D3(BJ)": -9.7, "r²SCAN-D4": -8.0, "ωB97M(2)": -11.5, "CCSD(T)": -10.6}, "spread_across_methods_in_powers_of_ten": 3.9, "in_ωB97M-V": {"set_by": "the saddle", "ΔH_kJ_per_mol": 277, "log10_of_the_prefactor_of_exp(−ΔH/RT)_per_s": 13.3}}, "400 °C": {"log10_of_the_rate_per_s": {"ωB97M-V": -8.1, "PBE0-D3(BJ)": -6.2, "r²SCAN-D4": -4.8, "ωB97M(2)": -7.8, "CCSD(T)": -7.0}, "spread_across_methods_in_powers_of_ten": 3.3, "in_ωB97M-V": {"set_by": "the saddle", "ΔH_kJ_per_mol": 277, "log10_of_the_prefactor_of_exp(−ΔH/RT)_per_s": 13.3}}}, "species": [{"species": "TeH(NEtMe)", "name": "(ethylmethylamido)hydridotellurium", "formula": "C3H9NTe", "spin": "singlet", "starts_relaxed": {"by the learned potential": 32, "by DFT, until clearly higher": 2}, "in_PBE0-D3(BJ)": {"bonds_to_the_centre": [{"ligand": "H", "count": 1, "distances_Å": {"Te–H": 1.679}, "bond_order": 0.94, "relaxed_force_constant_N_per_m": 244, "ligand's_intrinsic_charge_e": -0.06}, {"ligand": "NEtMe", "count": 1, "distances_Å": {"Te–N": 2.022}, "bond_order": 0.92, "relaxed_force_constant_N_per_m": 245, "ligand's_intrinsic_charge_e": -0.25}], "angles_degrees": {"H–Te–N": [97]}, "centre's_charge_e": {"intrinsic": 0.31, "Bader": 0.66}, "dipole_moment_D": 1.01, "highest_filled_level_eV": -6.22, "orbital_gap_eV": 5.25, "zero_point_energy_kJ_per_mol": 306.5, "entropy_at_298_K_J_per_mol_K": 366, "strongest_harmonic_infrared_bands_[cm⁻¹,km/mol]": [[2041, 85], [2952, 51], [2966, 81], [3052, 60], [3132, 52]], "atoms_Å": "Te 0.000 0.000 0.000; H -0.039 -1.648 -0.320; C -2.254 1.120 -2.291; C -1.017 0.392 -2.764; N 0.150 0.613 -1.921; C 1.368 0.170 -2.571; H -2.588 0.750 -1.320; H -3.068 0.977 -3.004; H -2.057 2.190 -2.199; H -0.744 0.765 -3.758; H -1.231 -0.683 -2.886; H 1.376 -0.909 -2.791; H 1.480 0.706 -3.520; H 2.231 0.395 -1.945"}}, {"species": "TeH(NHMe)", "name": "hydrido(methylamido)tellurium", "formula": "CH5NTe", "spin": "singlet", "starts_relaxed": {"by the learned potential": 24, "by DFT, until clearly higher": 3}, "in_PBE0-D3(BJ)": {"bonds_to_the_centre": [{"ligand": "H", "count": 1, "distances_Å": {"Te–H": 1.677}, "bond_order": 0.94, "relaxed_force_constant_N_per_m": 247, "ligand's_intrinsic_charge_e": -0.06}, {"ligand": "NHMe", "count": 1, "distances_Å": {"Te–N": 2.013}, "bond_order": 0.94, "relaxed_force_constant_N_per_m": 252, "ligand's_intrinsic_charge_e": -0.26}], "angles_degrees": {"H–Te–N": [98]}, "centre's_charge_e": {"intrinsic": 0.32, "Bader": 0.66}, "dipole_moment_D": 1.22, "highest_filled_level_eV": -6.28, "orbital_gap_eV": 5.21, "zero_point_energy_kJ_per_mol": 159.5, "entropy_at_298_K_J_per_mol_K": 309, "strongest_harmonic_infrared_bands_[cm⁻¹,km/mol]": [[511, 51], [744, 53], [2054, 93], [2996, 66], [3071, 30]], "atoms_Å": "Te 0.000 0.000 0.000; H -1.432 0.666 0.562; C -1.698 -1.142 -2.154; N -0.546 -0.293 -1.915; H -1.819 -1.284 -3.232; H -1.525 -2.120 -1.703; H -2.641 -0.748 -1.752; H -0.639 0.599 -2.380"}}, {"species": "C2H4", "name": "ethylene", "formula": "C2H4", "smiles": "C=C", "spin": "singlet"}], "run_times": ["search over shapes, conformers and spins, with the learned potential OrbMol-v2, 3 runs (6 to 14 atoms): 14 to 50 s each on 4 vCPUs (AMD EPYC).", "PBE0-D3(BJ) relaxations and vibrations, in the DFT code, 3 runs (6 to 14 atoms): 10 to 151 s each on 4 vCPUs (AMD EPYC).", "single points in four functionals, with PBE0's charges and bond orders, in the DFT code, 4 runs (6 to 14 atoms): 17 to 181 s each on 4 vCPUs (AMD EPYC).", "PBE0 single points without and with spin–orbit coupling, in the DFT code, 4 runs (6 to 14 atoms): 3 to 13 s each on 4 vCPUs (AMD EPYC).", "CCSD(T) in a triple-zeta basis, and MP2 in a quadruple-zeta one, in the DFT code, 2 runs (14 atoms): 67 to 80 s each on 16 vCPUs (AMD EPYC).", "CCSD(T) in a triple-zeta basis, and MP2 in a quadruple-zeta one, in the DFT code (8 atoms): 15 s on 8 vCPUs (AMD EPYC).", "CCSD(T) in a triple-zeta basis, and MP2 in a quadruple-zeta one, in the DFT code (6 atoms): 5 s on 4 vCPUs (AMD EPYC).", "search for the saddle point, with the learned potential OrbMol-v2 (14 atoms): 226 s on 4 vCPUs (AMD EPYC).", "PBE0-D3(BJ) saddle search and vibrations, in the DFT code (14 atoms): 112 s on 4 vCPUs (AMD EPYC)."]}